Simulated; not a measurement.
{"formula": "CaCrCoP2", "space_group": "I-4m2", "property": "altermagnetism and spin splitting", "method": {"name": "r²SCAN", "program": "dft", "known_error": "Its classing of a given order agreed with a second analysis for all 137 antiferromagnets in our tests, so it is as sure as the calculated order and structure."}, "notes": ["In the calculated order, spins are opposed in all of the Co–Cr pairs at 2.72 Å and in none of the Co–Co pairs at 3.85 Å. The real crystal's pattern can be another.", "The remaining notes are on the crystal's structure and ground state.", "r²SCAN puts the magnetic metals Cr, Fe and Co too low in energy beside many of their compounds, so one that has been made can seem unstable, most of all where that element is among its competing phases.", "r²SCAN can give a metal moments that are too large, or that the real one lacks, and can choose the wrong order."], "values": {"is_altermagnet": false, "largest_spin_moment_within_a_sphere_μB": 2.24}, "structure": {"cell": {"a": 3.849, "c": 10.734}, "sites": [["Ca", "2a", 0, 0, 0], ["Cr", "2c", 0, 0.5, 0.25], ["Co", "2d", 0, 0.5, 0.75], ["P", "4e", 0, 0, 0.3614]], "relaxed_in": "r²SCAN", "starting_structure": "a calculated one from the Alexandria database"}, "ground_state": {"method": "r²SCAN", "program": "dft", "energy_above_hull_meV_per_atom": 39, "magnetic_order": "antiferromagnetic"}, "notes_on_the_results": {"notes": ["It isn't an altermagnet, since a translation takes one spin's atoms to the other's, which makes the two spins' bands the same at every k-point. None of the orders that were searched is one."]}}